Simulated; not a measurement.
{"molecule": "SnBr3", "what": "The cross section and rate for the ionisation of tin tribromide by electrons, with its polarisability, in the gas", "formula": "Br3Sn", "about": "Each species is calculated as one molecule in vacuum, in its lowest form found. Molecules are chosen to fill series, and some have never been made.", "series": ["The ions of MBr3, in the gas", "The ions of SnBr2X, in the gas", "The ions of SnX3, in the gas", "The ions of SnH₃₋ₙBrₙ, in the gas", "The ions of SnMe₃₋ₙBrₙ, in the gas", "The ions of SnF₃₋ₙBrₙ, in the gas", "The ions of SnCl₃₋ₙBrₙ, in the gas", "The ions of SnBrₙ, in the gas", "The ions of SnBr₃₋ₙIₙ, in the gas"], "method": {"structure": "The lowest form found of the neutral, a doublet, from starts that the learned potential OrbMol-v2 proposed. It was relaxed in ωB97X-D3(BJ), in PySCF.", "cross_section": "The binary-encounter-Bethe (BEB) model of Kim and Rudd (Phys. Rev. A 50, 3954), a formula with no fitted constant, on the binding and kinetic energies of Hartree–Fock orbitals from PySCF 2.15.1. Those are in def2-TZVP. The level with the largest share (91%) of the orbital that ωB97X-D3(BJ)'s ion lacks is moved to ωB97M-V's vertical ionisation energy, as is any that lies above that, and the others keep Hartree–Fock's energies, which are often too deep. The rates depend strongly on those levels, so they're rougher than the peak. It's the total over all the ions that a collision gives, but leaves out excitation followed by autoionisation. Orbitals of like energies are listed together. Atoms beyond Ne have that basis uncontracted, and SBKJC core potentials, after Huo and Kim (Chem. Phys. Lett. 319, 576). Ionisation from those cores is left out.", "on_G₀W₀'s_levels": "The same sum, on ωB97X-D3(BJ)'s orbitals in that basis, with their binding energies from PySCF's G₀W₀ (density-fitted, by analytic continuation), and with no level moved. Each estimates a band of the photoelectron spectrum, without spin–orbit coupling, though beyond about 20 eV a real band often breaks up into satellites. Levels that DFT puts deeper than 40 eV only keep DFT's energies, and are marked so. A level's make-up is Löwdin's, in the free atoms' orbitals. Each spin has levels of its own, which only roughly stand for the ion's multiplets.", "dipole_and_polarisability": "ωB97M-V without its VV10 term, in PySCF, with all electrons in x2c-TZVPPall and diffuse functions. The polarisability is the electronic part alone, from the dipole in small static fields."}, "checks_against_measurements": ["On 13 measured peak cross sections of main-group molecules (etchants, CO2 and halides of Si, Ga, Ge and Sn), BEB on Hartree–Fock's levels is off by a mean of 1.54 Å² (20.6%), and it misses the limits that were set beforehand (20% in values, 50% in their differences, and 85% of those with the right sign). Its mean signed error is -9.8%, and its largest is 3.71 Å². Its differences between related molecules are 38% off, and 10 of the 11 that are clearly not zero have the right sign. On those 13, BEB on G₀W₀'s levels is off by 22.7%, and misses the limits too. On 7 more (alcohols, oxides of nitrogen and C2H2), which are too few to judge, the two are off by 12.5% and 20.6%, or 16.1% and 19.5% with a rough value for SiMe4.", "The rates, and the cross sections away from the peak, aren't checked.", "On 240 measured photoelectron bands up to 20 eV, of 50 small closed-shell molecules with no metal (matched in order), G₀W₀ is off by a mean of 0.24 eV (1.6%) and at most 1.0 eV, which passes the limit of 3% that was set beforehand. On 58 measured first bands of closed shells, many with heavy atoms, G₀W₀ is off by a mean of 0.15 eV (1.3%) and at most 0.5 eV, which passes the limit of 3% that was set beforehand. Radicals' aren't checked.", "On 16 measured polarisabilities (of hydrides, halides, three metallocenes and OsO4), ωB97M-V is off by a mean of 0.31 Å³ (3.6%), which passes the limit of 6% that was set beforehand, as do its trends. It had no case like this one, so this counts as unchecked."], "vertical_ionisation_energy_eV": {"ωB97M-V": 9.1, "PBE0-D3(BJ)": 9.02, "r²SCAN-D4": 9.01, "B2GP-PLYP-D3(BJ)": 9.0, "CCSD(T)": 8.99}, "Hartree–Fock_orbitals_[binding_eV,kinetic_eV,electrons]": [[9.8, 16.3, 1, "moved to the ionisation energy"], [11.6, 18.5, 6], [11.8, 17.3, 2], [12.2, 16.7, 3], [12.9, 14.6, 1], [13.2, 15.7, 2], [13.8, 16.4, 2], [16.9, 12.5, 1], [18.0, 11.6, 1], [28.1, 13.3, 4], [28.7, 11.9, 2]], "BEB_cross_section_Å²": {"10 eV": 0.107, "12 eV": 0.515, "15 eV": 3.12, "20 eV": 7.23, "30 eV": 11.9, "50 eV": 15.0, "70 eV": 15.1, "100 eV": 14.0, "200 eV": 10.3, "500 eV": 5.73, "1000 eV": 3.39}, "its_peak": {"eV": 60, "Å²": 15.2}, "BEB_rate_coefficient_for_Maxwellian_electrons_m³_per_s": {"kT = 2 eV": {"value": 4.5e-16, "with_the_methods'_highest_and_lowest_ionisation_energies": [4.5e-16, 4.7e-16]}, "kT = 3 eV": {"value": 3.9e-15, "with_the_methods'_highest_and_lowest_ionisation_energies": [3.9e-15, 3.9e-15]}, "kT = 5 eV": {"value": 2.5e-14, "with_the_methods'_highest_and_lowest_ionisation_energies": [2.5e-14, 2.5e-14]}, "kT = 10 eV": {"value": 1.2e-13, "with_the_methods'_highest_and_lowest_ionisation_energies": [1.2e-13, 1.2e-13]}}, "on_G₀W₀'s_levels": {"G₀W₀_levels_[binding_eV,kinetic_eV,electrons,make-up]": [[9.2, 16.9, 1, "53% Br 4p, 23% Sn 5s"], [11.0, 18.6, 6, "99% Br 4p"], [11.2, 17.5, 2, "99% Br 4p"], [11.4, 17.4, 2, "99% Br 4p"], [11.7, 15.3, 1, "84% Br 4p"], [12.1, 14.7, 1, "76% Br 4p, 20% Sn 5p"], [12.6, 15.8, 2, "79% Br 4p"], [12.9, 16.3, 2, "81% Br 4p"], [16.0, 12.4, 1, "47% Br 4p, 41% Sn 5s"], [16.5, 11.8, 1, "47% Sn 5s, 40% Br 4p"], [24.1, 13.5, 4, "90% Br 4s"], [24.5, 12.0, 2, "84% Br 4s"]], "BEB_cross_section_Å²": {"10 eV": 0.0851, "12 eV": 0.957, "15 eV": 4.11, "20 eV": 8.6, "30 eV": 13.7, "50 eV": 16.8, "70 eV": 16.7, "100 eV": 15.4, "200 eV": 11.3, "500 eV": 6.21, "1000 eV": 3.66}, "its_peak": {"eV": 58, "Å²": 16.9}, "BEB_rate_coefficient_for_Maxwellian_electrons_m³_per_s": {"kT = 2 eV": 6e-16, "kT = 3 eV": 4.9e-15, "kT = 5 eV": 3e-14, "kT = 10 eV": 1.4e-13}, "agreement": "Its first level, at 9.24 eV, is 1% above ωB97M-V's vertical ionisation energy without its spin–orbit shift. Its peak is 12% above that on Hartree–Fock's levels, and its rate at kT = 3 eV is 28% above theirs."}, "in_ωB97M-V": {"dipole_moment_D": 1.64, "mean_polarisability_Å³": 16.6}, "atoms_in_ωB97X-D3(BJ)_Å": "Sn 0.000 0.000 0.000; Br 2.040 1.210 0.658; Br -1.144 1.333 -1.724; Br 0.680 -2.132 -1.023", "run_times": ["ωB97X-D3(BJ) relaxations of a neutral species, with its vibrations, and its single points in four functionals and with spin–orbit coupling, and its ions at that structure, its Hartree–Fock orbitals and its dipole in small fields, in PySCF (4 atoms): 571 s on 8 vCPUs (AMD EPYC).", "ωB97X-D3(BJ) single points of a neutral and its cation, with the neutral's Hartree–Fock orbitals and G0W0 levels, in PySCF (4 atoms): 179 s on 4 vCPUs (Intel Xeon)."]}